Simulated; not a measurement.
{"material": "amorphous SiO₂/largely crystalline HfO₂ with an oxide layer of 50% B and 50% Ba, at 10.9×10¹⁴ cations/cm²", "family": "thinner and thicker dipole layers between amorphous silica and largely crystalline hafnia", "design": {"dopant": "B", "codopant": "Ba", "share": 50, "cations": 12}, "added_cations_1e14_per_cm2": {"B": 5.44, "Ba": 5.44}, "method": "Learned potentials made this structure. NEP89 quenched the two films, and PET-MAD relaxed them, and then, with every mass set to 25 u, melted the middle of the stack at 5000 K, held it at 3200 K for 4.5 ps, cooled it to 1400 K in 9 ps and then to 100 K, and relaxed it. r²SCAN at 500 eV (PAW, Γ point, dipole correction) then relaxed it for up to 12 steps, towards 0.12 eV/Å. Atoms tagged 0 stayed where the potentials put them, and those tagged 2 moved as one body. The undoped stacks' and crystalline oxides' values were calculated beforehand in the DFT code, with the same PAW files. A threshold shift is the vacuum step of a blank, which is the same stack with a layer of HfO₂, less this stack's. The blank's layer has as many cations as this one. What HSE06 adds to the blank is taken from a blank with eight. No cell was tested for whether bonds still join the silica to the hafnia.", "check_against_measurements": "At this dose the method failed its check. With La, Al and Y, mean shifts from the blank were 0.37 V off, where predicting no shift gives 0.29, though the three came out in the measured order. From the stack with no layer, which wasn't the check's zero, they were 0.20 V off. The measured values were interpolated or scaled from other doses, and the other elements and quantities are unchecked at this one. No measured shift was compared for B. No measured shift was compared for Ba.", "limits": "There is no silicon channel, gate metal or fixed charge, and the layer was put at the interface by hand. The potentials have no explicit long-range electrostatics. PET-MAD's energies favour large dipoles more than r²SCAN's do, so it probably exaggerates differences between layers. The slab's free faces can set its gap. The melt's height is fixed by an assumed volume for each oxide, which the added thickness mostly repeats.", "note": "This is one small glass. Its step scatters from glass to glass by 0.6 to 1.2 V, depending on the layer, so only the mean of many is a prediction. A state's shares are as the DFT code divides it among the atoms, and another division would give other shares.", "zero_of_the_shifts": "The blank only adds HfO₂ to HfO₂, which should shift nothing, yet its vacuum step lies 0.41 ± 0.05 V from that of the stack with no layer, for an unknown cause. So the zero of these shifts is unsure by about that much, and those from the blank were mostly more negative than the measured ones.", "threshold_shift_of_all_cells_V": {"mean": -1.171, "standard_error": 0.091, "cells": 126, "mean_from_the_stack_with_no_layer": -0.758}, "r2SCAN": {"vacuum_step_hafnia_less_silica_eV": -0.929, "slab_gap_eV": 4.024, "highest_filled_state_shares": {"Si": 0.0, "O": 0.93, "Hf": 0.01, "B": 0.02, "Ba": 0.04}, "lowest_empty_state_shares": {"Si": 0.0, "O": 0.4, "Hf": 0.6, "B": 0.0, "Ba": 0.0}, "threshold_shift_V": -0.595, "largest_force_left_eV_per_angstrom": 0.108, "dopants": {"B": {"effective_coordination_number": 2.97, "oxygen_bond_angstrom": 1.375, "share_of_its_oxygens_on_Si": 0.18, "share_of_its_oxygens_on_Hf": 0.53}, "Ba": {"effective_coordination_number": 5.58, "oxygen_bond_angstrom": 2.704, "share_of_its_oxygens_on_Si": 0.14, "share_of_its_oxygens_on_Hf": 0.68}}, "Si_O_Si_bridges": 45, "oxygens_on_one_Si": 6, "O_O_bonds": 0}, "structure_from_the_learned_potentials": {"cell_angstrom": [10.5, 10.5, 30.0], "elements": "Si O O O O O O O O O Si Si O Si O O O O O Si O O Si Si Si O O Si O O O O O Si Si Si Si O O O Si O Si O O Si O Si O O O O O O O Si Si O O Si O Si Si O O Si O O O O O Si Hf Hf O Hf Hf O O O Hf O Hf O O O O O O O O O O O Hf Hf O O O O O O O O O O O Hf O O O Hf O Hf Hf O Hf O O Hf O Hf Hf O O Hf O O Hf O O Hf Hf O Hf O O O Hf O Hf O O Hf B O O O B O Ba O Ba B Ba O Ba B O O Ba B Ba O O B O O O O O", "tags": "010010000000111110100001100110100011110101010110101010110010011000011110111212122212222222211122112221121221121212111212122211122111212111121221111111111111111111111111111", "positions_angstrom": [[1.001, 0.464, 6.048], [0.812, 9.09, 9.731], [0.733, 9.462, 5.422], [10.414, 1.648, 5.707], [3.073, 8.422, 11.261], [9.079, 9.995, 8.386], [3.467, 5.588, 7.261], [7.79, 6.24, 5.06], [2.524, 7.428, 5.435], [0.857, 7.606, 7.373], [3.625, 1.691, 6.512], [9.263, 5.832, 5.643], [8.44, 3.417, 15.91], [4.452, 9.203, 11.523], [6.298, 3.898, 11.434], [9.088, 4.542, 11.358], [7.94, 6.763, 11.032], [1.061, 4.887, 7.61], [1.579, 10.446, 11.788], [0.24, 6.236, 8.003], [2.949, 3.075, 6.999], [9.174, 3.035, 7.74], [0.988, 7.881, 5.771], [8.88, 5.689, 10.244], [2.422, 3.904, 11.049], [4.939, 6.402, 5.112], [7.831, 2.153, 5.682], [0.64, 1.257, 11.476], [10.264, 6.254, 9.58], [4.55, 7.909, 7.192], [4.978, 2.055, 9.846], [6.599, 3.22, 7.74], [0.977, 0.293, 7.654], [2.572, 4.368, 7.873], [7.893, 3.438, 11.58], [0.089, 10.326, 8.931], [1.328, 6.356, 12.776], [7.433, 9.118, 10.251], [10.41, 6.859, 5.05], [5.639, 8.063, 11.844], [3.802, 6.824, 6.227], [7.975, 2.555, 10.152], [9.294, 2.764, 6.116], [7.951, 4.945, 9.15], [5.089, 1.95, 5.844], [6.717, 7.734, 10.676], [2.715, 4.074, 9.452], [7.906, 3.385, 8.717], [1.423, 2.677, 11.377], [3.947, 0.714, 7.745], [4.522, 10.089, 12.868], [9.305, 6.053, 7.267], [10.493, 1.031, 10.003], [6.349, 5.993, 7.222], [2.066, 5.348, 11.655], [5.184, 2.692, 11.325], [7.565, 9.588, 8.716], [6.233, 4.165, 5.285], [0.773, 7.741, 12.02], [6.339, 5.727, 5.616], [6.504, 0.295, 8.49], [5.002, 0.652, 9.017], [1.517, 8.915, 11.202], [2.498, 0.951, 5.6], [7.126, 8.416, 7.697], [6.422, 2.822, 6.153], [9.533, 4.225, 5.391], [0.079, 5.55, 13.325], [5.757, 7.141, 9.511], [3.837, 3.478, 11.755], [4.677, 10.006, 10.125], [5.906, 7.376, 7.927], [1.56, 2.878, 20.638], [8.836, 3.261, 20.734], [3.816, 6.082, 17.623], [8.782, 7.044, 24.521], [5.497, 8.188, 20.849], [1.779, 8.298, 22.936], [6.938, 4.287, 21.312], [1.782, 0.324, 23.131], [3.531, 9.71, 23.42], [5.281, 8.298, 22.938], [7.378, 1.825, 15.533], [0.034, 5.894, 24.944], [3.531, 3.088, 24.891], [8.782, 5.572, 23.135], [0.031, 8.334, 24.893], [5.28, 3.048, 22.935], [7.027, 3.086, 24.89], [7.031, 8.337, 24.896], [3.533, 0.647, 24.945], [8.068, 3.168, 13.157], [0.063, 4.242, 21.326], [5.447, 9.224, 19.138], [3.532, 4.459, 23.42], [0.031, 9.709, 23.423], [1.903, 0.645, 16.257], [7.355, 7.188, 20.434], [0.032, 3.086, 24.889], [7.03, 0.647, 24.949], [1.782, 3.049, 22.935], [6.971, 9.62, 21.323], [8.473, 9.64, 19.121], [3.532, 5.897, 24.947], [3.579, 9.179, 21.147], [8.78, 8.299, 22.938], [5.283, 0.323, 23.131], [9.262, 4.446, 14.395], [4.967, 6.357, 20.342], [5.28, 5.573, 23.132], [3.623, 3.905, 14.992], [7.031, 9.709, 23.425], [10.009, 1.2, 12.614], [1.783, 7.044, 24.518], [5.435, 2.866, 20.807], [8.461, 4.519, 19.225], [6.822, 0.306, 19.188], [8.78, 0.322, 23.136], [0.048, 2.798, 14.27], [5.282, 1.794, 24.518], [7.341, 1.881, 20.37], [8.781, 1.795, 24.52], [5.281, 7.044, 24.521], [7.03, 5.898, 24.945], [1.977, 3.921, 18.97], [3.534, 10.282, 19.288], [4.98, 1.165, 19.877], [0.032, 0.647, 24.945], [1.782, 1.796, 24.518], [10.241, 7.334, 20.353], [0.049, 9.634, 21.34], [1.534, 8.202, 20.771], [7.03, 4.46, 23.42], [10.255, 2.138, 19.923], [0.032, 4.46, 23.419], [5.322, 4.027, 19.188], [10.469, 5.412, 15.974], [2.443, 6.774, 13.858], [8.824, 8.613, 20.8], [1.784, 5.574, 23.128], [6.748, 5.521, 19.452], [3.527, 8.338, 24.89], [8.78, 3.048, 22.936], [3.521, 5.198, 19.442], [9.881, 1.639, 13.933], [6.221, 6.376, 17.707], [8.523, 6.358, 15.059], [6.287, 0.343, 14.336], [9.661, 6.555, 15.842], [4.973, 7.16, 15.833], [2.388, 8.123, 16.019], [3.839, 10.286, 17.286], [7.282, 8.515, 16.011], [3.22, 0.763, 16.533], [0.061, 0.298, 18.15], [7.179, 0.834, 17.3], [0.063, 5.725, 18.572], [4.47, 2.943, 15.413], [9.939, 7.689, 16.54], [1.898, 9.048, 18.997], [1.602, 3.331, 16.197], [5.522, 0.502, 13.255], [4.749, 5.617, 13.591], [9.095, 0.94, 14.805], [3.542, 3.839, 21.171], [5.008, 6.521, 17.03], [5.788, 3.019, 15.15], [2.235, 6.452, 20.202], [5.658, 1.588, 12.391], [3.979, 1.879, 16.207], [2.277, 1.199, 19.862]]}, "structure_after_r2SCAN": {"cell_angstrom": [10.5, 10.5, 30.0], "elements": "Si O O O O O O O O O Si Si O Si O O O O O Si O O Si Si Si O O Si O O O O O Si Si Si Si O O O Si O Si O O Si O Si O O O O O O O Si Si O O Si O Si Si O O Si O O O O O Si Hf Hf O Hf Hf O O O Hf O Hf O O O O O O O O O O O Hf Hf O O O O O O O O O O O Hf O O O Hf O Hf Hf O Hf O O Hf O Hf Hf O O Hf O O Hf O O Hf Hf O Hf O O O Hf O Hf O O Hf B O O O B O Ba O Ba B Ba O Ba B O O Ba B Ba O O B O O O O O", "tags": "010010000000111110100001100110100011110101010110101010110010011000011110111212122212222222211122112221121221121212111212122211122111212111121221111111111111111111111111111", "positions_angstrom": [[1.001, 0.464, 6.048], [0.83, 9.131, 9.688], [0.733, 9.462, 5.422], [10.414, 1.648, 5.707], [3.073, 8.45, 11.209], [9.079, 9.995, 8.386], [3.467, 5.588, 7.261], [7.79, 6.24, 5.06], [2.524, 7.428, 5.435], [0.857, 7.606, 7.373], [3.625, 1.691, 6.512], [9.263, 5.832, 5.643], [8.257, 3.712, 15.674], [4.443, 9.23, 11.494], [6.228, 3.918, 11.337], [8.95, 4.528, 11.456], [7.94, 6.774, 11.045], [1.061, 4.887, 7.61], [1.625, 10.527, 11.724], [0.24, 6.236, 8.003], [2.949, 3.075, 6.999], [9.174, 3.035, 7.74], [0.988, 7.881, 5.771], [8.876, 5.674, 10.293], [2.373, 3.951, 11.021], [4.939, 6.402, 5.112], [7.831, 2.153, 5.682], [0.62, 1.305, 11.47], [10.258, 6.217, 9.594], [4.55, 7.909, 7.192], [4.932, 2.106, 9.754], [6.599, 3.22, 7.74], [0.977, 0.293, 7.654], [2.572, 4.368, 7.873], [7.775, 3.372, 11.544], [0.077, 10.358, 8.927], [1.309, 6.438, 12.654], [7.448, 9.128, 10.251], [10.41, 6.859, 5.05], [5.638, 8.106, 11.825], [3.802, 6.824, 6.227], [7.946, 2.522, 10.125], [9.294, 2.764, 6.116], [7.975, 4.931, 9.177], [5.089, 1.95, 5.844], [6.729, 7.752, 10.677], [2.71, 4.065, 9.434], [7.906, 3.385, 8.717], [1.332, 2.761, 11.352], [3.947, 0.714, 7.745], [4.477, 10.114, 12.84], [9.305, 6.053, 7.267], [10.455, 1.054, 10.006], [6.349, 5.993, 7.222], [2.056, 5.435, 11.537], [5.1, 2.73, 11.24], [7.565, 9.588, 8.716], [6.233, 4.165, 5.285], [0.754, 7.854, 11.967], [6.339, 5.727, 5.616], [6.504, 0.295, 8.49], [5.003, 0.67, 8.998], [1.533, 8.992, 11.152], [2.498, 0.951, 5.6], [7.126, 8.416, 7.697], [6.422, 2.822, 6.153], [9.533, 4.225, 5.391], [0.015, 5.667, 13.097], [5.774, 7.14, 9.513], [3.771, 3.49, 11.714], [4.684, 10.039, 10.114], [5.906, 7.376, 7.927], [1.199, 3.051, 20.257], [8.49, 3.409, 20.345], [3.503, 6.233, 17.246], [8.421, 7.216, 24.121], [5.148, 8.38, 20.45], [1.417, 8.47, 22.536], [6.578, 4.461, 20.926], [1.42, 0.496, 22.731], [3.17, 9.882, 23.02], [4.92, 8.47, 22.538], [7.258, 2.087, 15.256], [-0.327, 6.066, 24.544], [3.17, 3.26, 24.492], [8.42, 5.744, 22.735], [-0.33, 8.506, 24.493], [4.918, 3.22, 22.535], [6.666, 3.258, 24.491], [6.669, 8.509, 24.496], [3.171, 0.819, 24.545], [7.917, 3.02, 13.1], [-0.302, 4.419, 20.929], [5.106, 9.408, 18.738], [3.17, 4.631, 23.02], [-0.33, 9.881, 23.023], [1.649, 1.011, 15.878], [7.002, 7.373, 20.071], [-0.33, 3.258, 24.489], [6.669, 0.819, 24.55], [1.42, 3.221, 22.535], [6.619, 9.817, 20.916], [8.121, 9.788, 18.697], [3.171, 6.069, 24.547], [3.222, 9.385, 20.741], [8.419, 8.471, 22.538], [4.922, 0.495, 22.731], [9.112, 4.625, 14.107], [4.621, 6.545, 19.98], [4.919, 5.745, 22.732], [3.437, 3.996, 14.581], [6.669, 9.881, 23.025], [10.038, 1.19, 12.651], [1.421, 7.216, 24.118], [5.076, 3.039, 20.418], [8.104, 4.673, 18.852], [6.491, 0.495, 18.847], [8.419, 0.494, 22.736], [-0.08, 3.013, 14.104], [4.92, 1.966, 24.119], [6.977, 2.043, 20.057], [8.42, 1.967, 24.12], [4.919, 7.216, 24.121], [6.668, 6.07, 24.545], [1.638, 4.119, 18.62], [3.18, 10.484, 18.89], [4.637, 1.367, 19.44], [-0.33, 0.819, 24.546], [1.421, 1.968, 24.118], [9.897, 7.536, 19.94], [-0.315, 9.829, 20.946], [1.177, 8.424, 20.354], [6.668, 4.632, 23.02], [9.907, 2.316, 19.503], [-0.329, 4.632, 23.019], [4.969, 4.209, 18.816], [10.228, 5.69, 15.645], [2.401, 6.813, 13.754], [8.479, 8.798, 20.393], [1.423, 5.746, 22.728], [6.412, 5.685, 19.117], [3.166, 8.51, 24.49], [8.419, 3.22, 22.536], [3.179, 5.396, 19.099], [9.857, 1.773, 13.913], [5.913, 6.532, 17.367], [8.274, 6.533, 14.644], [6.285, 0.433, 14.198], [9.374, 6.794, 15.468], [4.696, 7.42, 15.548], [2.119, 8.32, 15.766], [3.505, 10.46, 16.89], [6.999, 8.739, 15.809], [2.969, 0.987, 16.134], [-0.36, 0.518, 17.573], [6.966, 1.13, 17.022], [-0.306, 5.865, 18.228], [4.304, 3.064, 15.015], [9.588, 7.94, 16.164], [1.542, 9.263, 18.575], [1.51, 3.676, 15.932], [5.475, 0.552, 13.155], [4.742, 5.756, 13.464], [9.099, 1.136, 14.86], [3.188, 4.042, 20.801], [4.707, 6.716, 16.704], [5.629, 3.212, 14.778], [1.889, 6.68, 19.789], [5.585, 1.583, 12.237], [3.873, 1.979, 15.79], [1.959, 1.403, 19.492]]}, "run_times": ["melt and quench of 2 cells with the learned potential PET-MAD, 64 runs (171 atoms): 2,115 to 7,243 s each on 4 vCPUs (AMD EPYC, Intel Xeon).", "r²SCAN relaxation, 126 runs (171 atoms): 145 to 894 s each on 16 vCPUs (AMD EPYC, Intel Xeon).", "HSE06 single point, 4 runs (171 atoms): 556 to 896 s each on 16 vCPUs (AMD EPYC, Intel Xeon)."]}